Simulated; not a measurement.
{"formula": "CaNi5P2", "space_group": "Immm", "property": "magnetic moments under pressure", "method": {"name": "r²SCAN, from cells of slightly less and more volume with the shape and atoms relaxed, at 0 K", "program": "dft", "known_error": "In our tests of r²SCAN on three strongly magnetic metals, the net moment's fall with pressure was within 12% of the measured one in two of them, but three times too small in YFe₂, and in 29 crystals whose d ln m/d ln V was 1 or more, another meta-GGA found no magnetic order in half, and typically differed by a factor of two in the rest."}, "caution": "The crystal's structure or ground state is in some doubt; see the notes after the results.", "structure": {"cell": {"a": 3.612, "b": 6.434, "c": 8.831}, "sites": [["Ca", "2a", 0, 0, 0], ["Ni", "2d", 0.5, 0, 0.5], ["Ni", "8l", 0, 0.1878, 0.3435], ["P", "4j", 0.5, 0, 0.2553]], "relaxed_in": "r²SCAN", "starting_structure": "a calculated one from the Open Quantum Materials Database"}, "values": {"log_moment_slope_with_log_volume": 3.99, "hydrostatic_bulk_modulus_GPa": 146}, "ground_state": {"method": "r²SCAN", "program": "dft", "energy_above_hull_meV_per_atom": 6, "magnetic_order": "ferromagnetic", "kind_of_order_is_decided_in_this_method": false}, "notes_on_the_results": {"notes": ["With 2% less and more volume (steps of 0.02 in ln V), and the shape and atoms relaxed, in the same magnetic order, the pressure changes by +3.07 and −2.75 GPa, which is a bulk modulus of 146 GPa. Each 1% of volume changes a by 0.35%, b by 0.25% and c by 0.40%.", "The integral of the spin density's size, which is 0.09 μB per atom, changes by −8.44% when squeezed and by +7.52% when stretched, so d ln m/d ln V is 3.99. The net moment changes by −0.044 and +0.038 μB per formula unit.", "The remaining notes are on the crystal's structure and ground state.", "The magnetic order is undecided, since the lowest states are too close to rank with confidence. DFT often gives a metal weak moments that the real one lacks, so this one's may not be real."]}, "run_times": {"this_property": ["r²SCAN relaxation in a fixed cell, 6 runs (8 atoms, 864 k-points, spin-polarised): from 22 s to 54 s (both of those: 4 steps) on 16 vCPUs, summing to 3.4 min."]}}